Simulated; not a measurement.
{"what": "Modifying a surface, as before an etch: added HF, on hydroxylated monoclinic HfO₂(001), with 7.6 bridging OH per nm²", "coverage": "1 HF molecule in the cell, which is 0.9 per nm², or 1/4 for each (1×1) cell of the unreconstructed face", "series": "The coverage changes, through 1, 2, 4, 6 and 8 in the cell.", "method": "Plane-wave PAW DFT in our DFT code, with a smooth cutoff centred on 570 eV, a Γ-centred 2×2 mesh, a dipole correction, and Gaussian smearing of 0.02 eV, extrapolated to zero. Slabs and gases were relaxed in r²SCAN+rVV10. RPBE, rev-vdW-DF2 and HSE06 are single points on the r²SCAN+rVV10 structures and lattice, and of those only rev-vdW-DF2 has dispersion. The cell keeps the untreated lattice, so a modified layer can be strained. Energies have no zero-point, thermal or spin–orbit terms, and none is a barrier. Each slab's energy had a search for lower electronic states, spin-polarised ones included (a lighter one in HSE06). Each gas is the lowest of a few shapes, in each functional's own lowest spin, which needn't be the measured ground state.", "starting_surface": "Hf₃₂H₁₆O₇₂, over 105.5 Å². The slab was cut from the bulk crystal, with 4 trilayers, of which the lowest is held. Water was split on it, at places that were sought with the learned potential PET-MAD and ranked in r²SCAN+rVV10. Its back has the same ending, which is held too.", "search": "Basin hopping with short anneals, on the learned potentials PET-MAD-XS and PET-MAD-S (1.6), which have no spin, tried 4,356 structures, with the added atoms on the surface, in its bonds and beneath it. The lowest structures on like materials and with other added elements were also tried here, first on a learned potential. The surface's own atoms could move, but none was added or lost. A structure didn't count if a molecule had come off (but for a hydride that hydrogen bonds hold), if two like added atoms had bonded, if one lay among the held atoms, or if it stood over 6 Å above the starting top. DFT calculated 17 of them and relaxed 17, with PET-MAD-S choosing the optimiser's steps. The lowest in this cell needn't be the real surface's form, nor one that it can reach.", "known_errors": "This surface's values haven't been checked against measurements. On elemental metals, r²SCAN+rVV10 overbound 14 measured adatoms by a mean 12% of their bonds (0.41 eV), and RPBE erred by 5%. Against nine measured enthalpies of reactions among main-group gases, the bare electronic energies were off by a mean 2% (0.16 eV) in r²SCAN+rVV10, 8% in RPBE, 5% in rev-vdW-DF2 and 2% in HSE06. Against four of tungsten's fluorides, which also lack spin–orbit coupling, r²SCAN+rVV10 overbound by a mean 7% (0.9 eV). Removal energies haven't been checked against measurements, and aren't etch rates. They can jump by several eV between coverages, with how well the hole heals. Of about 1,600 whose remaining atoms another calculation also reached, a fifth were over 10% lower with the rest in its lowest known form. RPBE's removal energies can be far below the others'. In one test each on Si, TiN and HfO₂, relaxing the slabs in RPBE at its own volume raised them by 1, 5 and 19% (up to 0.65 eV), which closed under a fifth of that difference. A second search, twice as hard and from another seed, ended over 0.05 eV a cell above or below the first in 3 of 78 plain overlayers, and in 33 of 76 rebuilt layers. Those 33 differed by a median 3% of the mean reaction energy (0.04 eV), and four by over 10%. On the same structures and one k-point, VASP differed from our DFT code by a mean 0.7% in both 173 reaction energies (0.01 eV) and 100 removal energies (0.03 eV).", "lowest_structure_in_r²SCAN+rVV10": "The added atoms lie on the surface, and break none of its back bonds. Still whole: 0 of the 1 HF.", "reaction_energies_eV (negative is downhill)": [{"reaction": "HF(g) → HF(surface, split or whole)", "mean_from_the_starting_surface": {"r²SCAN+rVV10": -1.67, "RPBE": -0.9, "rev-vdW-DF2": -1.43, "HSE06": -1.32}, "methods_on_its_sign": "they agree"}], "taking_off_an_atom": {"about": "The energy to take one atom of the surface into the gas, alone or with ligands from within 5 Å. PET-MAD-S ranked up to 12 unlike atoms that have enough within that reach, mostly with only their own and the nearest others, and DFT relaxed what the easiest of those left behind. That had no further search, so each value is an upper bound on its reaction's energy in this cell. A lone atom was taken from a modified site. Bonds and moves are net changes, since a like atom can drop into the hole. Only these products were tried.", "from_this_surface": [{"leaves_as": "H₂O(g)", "its_unpaired_electrons_in_r²SCAN+rVV10": 0, "energy_eV": {"r²SCAN+rVV10": 1.52, "RPBE": 0.63, "rev-vdW-DF2": 1.32, "HSE06": 1.16}, "methods_on_the_sign": "they agree", "bonds_cut": {"Hf–O": 2, "O–H": 1}, "net_bonds_gained_by_the_rest": {"Hf–F": 1}, "its_ligands": "It had 1 of its 2 ligands, and took 1 from other atoms.", "atoms_tried": 12, "largest_move_of_the_rest_Å": 2.21, "with_the_rest_in_its_lowest_known_form": {"about": "Another calculation reached a lower structure of the remaining atoms, as the surface with OH replaced by F (1 in the cell). Getting there from this one may take several hops, which weren't calculated.", "energy_eV": {"r²SCAN+rVV10": 1.21, "RPBE": 0.33, "rev-vdW-DF2": 1.0, "HSE06": 0.83}}}]}, "the_modified_layer": {"about": "All in r²SCAN+rVV10, as means over each group. For the surface's own atoms, two numbers are the values before and after the modification. Bonds are judged by distance. A back bond joins two of the starting surface's atoms, other than H and terminal groups, and counts as broken once it's 25% longer or another atom has gone into it. ICOHP (more negative for a stronger covalent bond, and not a bond energy) and the bond order ICOBI come from our DFT code's own, still provisional projection, and compare only between bonds of the same elements. Bader's charges are left out where their basins are in doubt. Löwdin's depend on the projection, and show only trends.", "added_atoms": [{"atoms": "1 F, bonded to 1 Hf", "height_over_those_Å": 1.82, "Bader_charge_e": -0.78, "Löwdin_charge_e": -0.53, "F–Hf": {"length_Å": 1.998, "ICOHP_eV": -5.74, "ICOBI": 0.64}}, {"atoms": "1 H, bonded to 1 O", "height_over_those_Å": 0.91, "Bader_charge_e": 0.6, "Löwdin_charge_e": 0.41, "H–O": {"length_Å": 0.964, "ICOHP_eV": -9.25, "ICOBI": 0.78}}], "lowest_and_highest_added_atom_over_the_starting_top_Å": [0.21, 0.27], "mean_distance_to_the_nearest_like_added_atom_Å": {"F": 10.18, "H": 10.18}, "the_surface's_atoms": [{"atoms": "1 Hf, bonded to 1 F of the added atoms", "rise_Å": 0.13, "Bader_charge_e": [2.69, 2.76], "change_of_Löwdin_charge_e": 0.05, "back_bonds_an_atom": {"before": 6.0, "kept": 6.0}, "kept_back_bonds": {"to": "O", "length_Å": [2.093, 2.174], "ICOHP_eV": [-5.05, -4.33], "ICOBI": [0.62, 0.511]}}, {"atoms": "1 O, bonded to 1 H of the added atoms", "rise_Å": 0.05, "Bader_charge_e": [-1.28, -1.3], "change_of_Löwdin_charge_e": -0.02, "back_bonds_an_atom": {"before": 2.0, "kept": 2.0}, "kept_back_bonds": {"to": "Hf", "length_Å": [1.985, 2.224], "ICOHP_eV": [-6.67, -3.68], "ICOBI": [0.88, 0.422]}}], "broken_back_bonds_in_the_cell": 0}, "levels_eV": {"about": "The edges are the highest filled and lowest empty levels on the mesh, from the vacuum over the top face. The whole slab's are often states of its untreated back. They are a thin slab's, which may be surface states, and aren't the bulk's ionisation energy or electron affinity.", "edges": {"r²SCAN+rVV10": {"before": {"whole_slab": [-7.09, -2.26]}, "after": {"whole_slab": [-6.7, -2.03]}}, "HSE06": {"before": {"whole_slab": [-7.82, -1.85]}, "after": {"whole_slab": [-7.41, -1.62]}}}, "rise_of_the_vacuum_level_over_the_held_atoms'_potential": {"r²SCAN+rVV10": -0.28, "RPBE": -0.25, "rev-vdW-DF2": -0.27, "HSE06": -0.29}}, "other_structures": {"others_that_r²SCAN+rVV10_relaxed_to_within_0.01_to_0.2_eV_a_cell": 6, "some_with_other_sites_or_bonds (which needn't be the next lowest)": [{"r²SCAN+rVV10_energy_above_this_one_eV_a_cell": 0.15, "added_atoms": "1 F bonded to 2 Hf; 1 H bonded to 1 O. Broken bonds of the surface's own: 1."}]}, "structure": {"about": "Relaxed in r²SCAN+rVV10, in Cartesian Å, and without its 76 deepest atoms.", "cell": [[10.179, 0.0, 0.0], [0.0, 10.368, 0.0], [0.0, 0.0, 31.0]], "added": ["F 4.44 0.86 13.74", "H 2.35 1.38 13.68"], "others": ["H 2.98 8.68 13.83", "H 8.57 3.24 13.47", "H 8.60 8.42 13.42", "H 3.67 3.14 13.29", "H 6.75 0.76 13.21", "H 6.88 5.79 13.10", "O 8.05 3.88 12.99", "O 8.02 9.03 12.97", "O 2.98 3.74 12.97", "O 2.96 8.91 12.90", "H 1.64 5.67 12.89", "O 7.44 1.34 12.83", "O 2.32 6.37 12.80", "O 7.52 6.46 12.80", "O 2.09 1.22 12.77", "H 1.07 10.28 12.56", "O 5.56 4.40 12.23", "O 0.45 9.58 12.23", "O 0.51 4.39 12.19", "O 5.68 9.58 11.93", "Hf 3.98 0.19 11.92", "Hf 3.86 5.30 11.77", "Hf 8.98 5.32 11.74", "Hf 8.81 0.19 11.74", "Hf 6.67 2.93 11.52", "Hf 1.59 2.86 11.49", "Hf 1.70 7.97 11.46", "Hf 6.73 8.01 11.46", "O 10.10 6.98 11.28", "O 10.03 1.74 11.25", "O 5.01 6.91 11.24", "O 5.01 1.81 11.21", "O 3.21 9.12 10.44", "O 8.27 3.93 10.41", "O 3.18 3.96 10.40", "O 8.30 9.12 10.39", "O 2.72 1.27 10.25", "O 2.71 6.46 10.21", "O 7.78 1.25 10.19", "O 7.85 6.43 10.18", "O 0.90 8.66 9.60", "O 5.96 3.50 9.58", "O 0.87 3.46 9.57", "O 6.04 8.56 9.47"]}, "run_times": ["r²SCAN+rVV10 relaxation of the starting surface in our DFT code, with other functionals' single points (120 atoms): 681 s on 16 vCPUs (AMD EPYC).", "r²SCAN+rVV10 relaxations of a gas in our DFT code, with other functionals' single points, 2 runs (2 to 3 atoms): 800 to 1,851 s each on 8 vCPUs (AMD EPYC).", "r²SCAN+rVV10 relaxations with the treatment undone, in our DFT code (120 atoms): 174 s on 16 vCPUs (Intel Xeon).", "HSE06 single points in our DFT code, from r²SCAN+rVV10's states, 2 runs (120 to 122 atoms): 62 to 84 s each on one H200.", "basin hopping on the learned potentials PET-MAD-XS and PET-MAD-S (1.6), 2 runs (122 atoms): 1,487 to 1,977 s each on 16 vCPUs (AMD EPYC).", "r²SCAN+rVV10 relaxations of a coverage's candidates in our DFT code, with other functionals' single points, 2 runs (122 atoms): 1,379 to 6,201 s each on 16 vCPUs (AMD EPYC, AMD EPYC 9755).", "relaxations with a learned potential, and not DFT, 2 runs (122 atoms): 2 s each on one shared H100.", "r²SCAN+rVV10 relaxations of the surfaces that products leave behind, in our DFT code, with other functionals' single points (119 atoms): 964 s on 16 vCPUs (AMD EPYC)."]}